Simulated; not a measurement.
{"formula": "Y2IrSn2", "space_group": "C2/m", "property": "optical response and colour of a metal", "method": {"name": "r²SCAN", "program": "dft", "known_error": "In our tests on 21 metals, its reflectance near 633 nm missed the measured one by 4 percentage points in the median, but by 19 to 28 in copper, TiN and AuAl₂, and in an earlier test by 38 in VN."}, "notes": ["The spectrum is that of independent particles, without local fields or spin–orbit coupling. The free electrons' damping isn't calculated, but taken as 0.1 eV. The transitions between bands are smeared by 0.1 eV, and their lifetimes, which would smooth peaks and dips, are left out.", "A reflectance is a flat surface's at normal incidence, and the colour is that of its mirror reflection in daylight. They and ε are means over polarisations. The film is free-standing and has that mean ε, and the sunlight is AM1.5G. The sphere is far smaller than the wavelength, and a value for a range is a mean over photon energy.", "The lowest plasmon is taken as the first energy at which ε₁ rises through zero with an ε₂ under 2, or under 5 if that zero is sharp. The strongest peak of energy loss can lie far higher. Over 8 eV ε₁ often grazes zero, so the plasmon can be many eV wide, and another zero could have counted. Its energy hasn't been tested against measurement."], "structure": {"cell": {"a": 10.922, "b": 4.481, "c": 10.962, "beta": 115.99}, "sites": [["Y", "4i", 0.0009, 0, 0.1704], ["Y", "4i", 0.1875, 0, 0.6291], ["Ir", "4i", 0.2765, 0, 0.1741], ["Sn", "4i", 0.3436, 0, 0.9523], ["Sn", "4i", 0.4712, 0, 0.6167]], "relaxed_in": "r²SCAN", "starting_structure": "a calculated one from the Open Quantum Materials Database"}, "values": {"unscreened_plasma_energy_of_free_electrons_eV": 2.84, "least_unscreened_plasma_energy_over_polarisations_eV": 2.27, "polarisation_of_plasmon_and_onset": "in the direction in which the crystal conducts best", "lowest_plasmon_eV": 14.69, "interband_onset_eV": null, "reflectance_percent": {"450 nm": 44, "550 nm": 46, "633 nm": 45, "650 nm": 46}, "permittivity_at_633_nm": {"ε1": 4.7, "ε2": 16}, "interband_ε2": {"0.5 eV": 37, "0.75 eV": 27, "1 eV": 22, "1.25 eV": 18, "1.5 eV": 17, "2 eV": 15, "3 eV": 14, "5 eV": 8.9}, "colour_CIELAB": {"L*": 73, "a*": 0, "b*": 1, "C*": 1}, "sunlight_absorbed_by_an_opaque_piece_percent": 51, "daylight_through_a_10_nm_film_percent": 29, "width_of_hyperbolic_range_eV": 0.0, "absorption_of_a_small_sphere_in_water_um2_per_um3": {"400 to 700 nm": 15, "700 to 1350 nm": 6.2}, "mean_interband_ε2_from_800_to_2500_nm": 23}, "ground_state": {"method": "r²SCAN", "program": "dft", "energy_above_hull_meV_per_atom": 0, "magnetic_order": "none"}, "notes_on_the_results": {"notes": ["The free electrons' plasma energy is 2.84 eV (3.5 along b, 2.6 at 6° from a and 2.3 nearly perpendicular to the ab plane). The plasmon is given for light polarised in the direction in which the crystal conducts best. That polarisation's ε₁ first rises through zero at 0.92 eV, but with an ε₂ of 22 that is too damped to count as a plasmon. The lowest zero that is sharp, or has little loss, is the plasmon at 14.69 eV.", "For light polarised in the direction in which the crystal conducts best, the ε₂ of the transitions between bands is already over 1 at 0.3 eV, the lowest energy that is looked at, so no onset is given. A clear window, in which it stays under 1 just above the plasmon, is looked for only where the plasmon lies under 5 eV.", "At 633 nm, by axis, ε is 2.5 + 21i at 11° from c, 3.3 + 14i along b and 8.4 + 13i at 37° from a. Depending on the polarisation, the reflectance runs from 40 to 53%, a contrast of 13 points.", "The absorption of a small sphere of it in water has no strong, clear peak between 0.5 and 5 eV, but rises to 51 μm² per μm³ by 5 eV. The sphere's plasmon needs ε₁ near −3.5 and a small ε₂.", "From 4.14 eV to 5.73 eV, ε₁ is negative for one polarisation and positive for another, and that is the widest of several such stretches. But to count as hyperbolic it has to be larger in size than ε₂ in both, and no such range is 0.05 eV wide. Within that stretch it comes nearest at 5.08 eV, where ε is −2.3 + 8.6i at 37° from c and 1.3 + 8.3i at 11° from a."]}, "run_times": {"this_property": ["r²SCAN single point with independent-particle optics (10 atoms, 288 k-points, 98 empty bands, k·p interpolation between the k-points): 14 min on 16 vCPUs (AMD EPYC)."]}}